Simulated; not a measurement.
{"formula": "La2UPuN6", "space_group": "P2_1/c", "property": "orbital make-up of the electronic states", "method": {"name": "r²SCAN, with Löwdin's projections of the states", "program": "our DFT code", "known_error": "In our tests on 61 crystals, our DFT code and VASP agreed within 0.05 eV on a centre and 1 point on a share nine times in ten, but another choice of orbitals often changes a share by 10 to 60% of itself, and typically moves a centre by 0.1 eV, or by 0.3 for an early metal's d and 0.7 for a metal's p."}, "notes": ["Our DFT code projects the states on free atoms' orbitals, made orthogonal by Löwdin's method, and our own script averages over energy, so counts and shares are approximate.", "A shell's centre is the mean energy of the middle 80% of its filled states, over all its element's atoms, and its marks are the means around their 10% and 90% points. Its count includes its share of the bonds, so a formally empty shell has one too.", "What a shell has below the lowest energy that is counted, as in the 2s bands of N, O and F, is left out, so its count can be short.", "Energies are from the valence-band top, and states are counted down to −12 eV. A shell may have gaps between its marks, so its centre is a mean and needn't be a level. Weight in a distant band can pull a mark far out, and the centre too.", "In reality the 5f states of U and Pu are much changed by spin–orbit coupling and by correlation, which are left out, so their figures are only a rough guide.", "The shares of the highest filled and the lowest empty state are means over any states that are degenerate with them. Those within 0.3 eV can differ, since a flatter band nearby can outweigh that state.", "The rest of the states lies in shells that aren't named, such as most elements' outer s, or in no orbital, as between the atoms. Most metals' empty p shells aren't projected on, so their neighbours' counts and shares take in part of that weight.", "The d shells of La, U and Pu are wide enough to take in part of the neighbours' states, so their weight in the filled states can be too high.", "The f shell of La is empty in the free atom, so its count is mixed in from other states, and its weight in the filled states depends much on the projection.", "The remaining notes are on the crystal's structure and ground state.", "A partly filled 5f shell has several states in r²SCAN, and a calculation can end in one that is up to 0.1 eV per atom above the lowest, with another gap and another ranking of the magnetic orders. In our tests against measurement, r²SCAN bound U₂N₃ too strongly, by 0.12 to 0.15 eV per atom, though it had UN's formation energy right.", "r²SCAN puts the filled 5f levels of plutonium too high and the empty ones too low, so the real gap may be much wider than r²SCAN's.", "With spin–orbit coupling a gap in r²SCAN is usually too narrow, so it needn't be nearer the real one than the gap without.", "r²SCAN can choose the wrong magnetic order, or give one to a crystal that really has none."], "caution": "The crystal's structure or ground state is in some doubt; see the notes after the results.", "values": {"filled_shells": {"La 5d": {"electrons_per_atom": 1.3, "centre_eV": -2.68, "lower_mark_eV": -6.9, "upper_mark_eV": -1.0}, "La 4f": {"electrons_per_atom": 0.2, "centre_eV": -1.89, "lower_mark_eV": -4.5, "upper_mark_eV": -0.7}, "U 6d": {"electrons_per_atom": 2.0, "centre_eV": -3.24, "lower_mark_eV": -5.3, "upper_mark_eV": -1.6}, "U 5f": {"electrons_per_atom": 2.7, "centre_eV": -1.73, "lower_mark_eV": -4.0, "upper_mark_eV": -0.5}, "Pu 6d": {"electrons_per_atom": 1.9, "centre_eV": -3.38, "lower_mark_eV": -7.1, "upper_mark_eV": -1.8}, "Pu 5f": {"electrons_per_atom": 5.0, "centre_eV": -1.6, "lower_mark_eV": -3.1, "upper_mark_eV": -0.3}, "N 2p": {"electrons_per_atom": 3.7, "centre_eV": -2.4, "lower_mark_eV": -3.8, "upper_mark_eV": -0.8}}, "shares_within_0.3_eV_of_the_valence_band_top_percent": {"Pu 5f": 54, "N 2p": 25, "U 5f": 11, "La 5d": 4, "U 6d": 2, "La 4f": 1, "Pu 6d": 1, "the rest": 3}, "shares_within_0.3_eV_of_the_conduction_band_bottom_percent": {"Pu 5f": 75, "U 5f": 11, "N 2p": 7, "La 5d": 3, "U 6d": 1, "La 4f": 1, "the rest": 2}, "shares_of_the_highest_filled_state_percent": {"Pu 5f": 48, "N 2p": 29, "U 5f": 12, "La 5d": 4, "U 6d": 1, "La 4f": 1, "the rest": 4}, "shares_of_the_lowest_empty_state_percent": {"Pu 5f": 87, "La 5d": 5, "U 6d": 4, "N 2p": 3, "the rest": 1}, "other_spins_edge_below_the_valence_band_top_eV": 0.19, "other_spins_edge_above_the_conduction_band_bottom_eV": 0.56, "top_and_bottom_have_opposite_spins": false}, "structure": {"cell": {"a": 5.892, "b": 6.063, "c": 10.256, "beta": 123.97}, "sites": [["La", "4e", 0.2618, 0.0463, 0.7554], ["U", "2a", 0, 0, 0], ["Pu", "2d", 0.5, 0, 0.5], ["N", "4e", 0.1398, 0.0285, 0.2353], ["N", "4e", 0.2902, 0.6846, 0.05], ["N", "4e", 0.3285, 0.1949, 0.0446]], "relaxed_in": "r²SCAN", "starting_structure": "a calculated one from the Alexandria database"}, "ground_state": {"method": "r²SCAN", "program": "our DFT code", "energy_above_hull_meV_per_atom": 31, "magnetic_order": "ferromagnetic", "kind_of_order_is_decided_in_this_method": false}, "notes_on_the_results": {"notes": ["The remaining notes are on the crystal's structure and ground state.", "The ground state's moments on plutonium are the spins alone, without the orbital moments that spin–orbit coupling brings. The real moments on plutonium, and their order, may be quite different, or they may vanish.", "The magnetic order is undecided, since the lowest states are too close to rank with confidence.", "The gap depends on the order: in r²SCAN and on the same k-points, another state, with opposed spins and no net moment, has a gap that is 0.14 eV wider."]}, "run_times": {"this_property": ["Our DFT code, r²SCAN single point with density of states (20 atoms, 100 k-points, 630-point k-mesh for the density of states, spin-polarised): 3.1 min on 16 vCPUs (Intel Xeon)."]}}